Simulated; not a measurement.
{"formula": "ErRu2Ge2", "space_group": "I4/mmm", "property": "relaxed structure and formation energy", "method": {"name": "r²SCAN", "program": "our DFT code", "known_error": "On compounds of trivalent lanthanides with 4f in the core in our tests, it missed measured volumes by 1.5% and five formation enthalpies by 0.1 eV per atom on average. Its competing phases and elements may have used one too. Put on one zero, their energies agreed within 0.13 meV per atom in nine of ten, but about one magnetic run in fifty ended in another state."}, "notes": ["A learned potential took the relaxation's first steps, and DFT finished it. No distortion of lower symmetry was looked for, except any that an order of spins or orbitals brings, so the crystal may be unstable against one.", "The hull is built from a list of measured and predicted phases of these elements, in the same method. Most of those were relaxed by a learned potential and then loosely by DFT, which in a few left the potential's cell as it was.", "The states at the Fermi level are averaged over about 0.1 eV.", "Our list of phases has no other structure of this formula, so none was compared.", "Er is calculated as trivalent, with its 4f electrons held in the core, so their moment and levels are left out. Its PAW file is pslibrary's, regenerated with an added f projector that was set by agreement with VASP."], "values": {"formation_energy_eV_per_atom": -0.69, "energy_above_hull_meV_per_atom": 0, "band_gap_eV": 0.0, "states_at_fermi_level_per_eV_per_atom": 0.43, "unenhanced_sommerfeld_coefficient_mJ_per_K2_per_mol_of_atoms": 1.01, "density_g_per_cm3": 9.83, "volume_Å3_per_atom": 17.39, "magnetic_order_without_4f_moments": "none", "dimensions_of_bonding": 3, "is_polar": false, "nearest_neighbours_Å": {"Ru–Ge": 2.41, "Er–Ru": 3.22}, "neighbours": {"Er": "8 Ru at 3.22 Å and 8 Ge at 3.25 Å [2 more Ge at 3.60 Å]", "Ru": "4 Ge at 2.41 Å, 4 Ru at 2.99 Å and 4 Er at 3.22 Å", "Ge": "4 Ru at 2.41 Å, 1 Ge at 2.53 Å and 4 Er at 3.25 Å [1 more Er at 3.60 Å]"}, "lowest_mixture_of_other_formulas": [{"formula": "Er4Ru7Ge6", "space_group": "Im-3m", "share_of_atoms": 0.773, "formation_energy_eV_per_atom": -0.682, "structure_is_by_analogy": true}, {"formula": "Ru2Ge3", "space_group": "Pbcn", "share_of_atoms": 0.136, "formation_energy_eV_per_atom": -0.326, "structure_is_from": "the Materials Project"}, {"formula": "Er2Ru3Ge5", "space_group": "Ibam", "share_of_atoms": 0.091, "formation_energy_eV_per_atom": -0.663, "structure_is_from": "the Materials Project"}], "energy_above_that_mixture_meV_per_atom": -58}, "structure": {"cell": {"a": 4.23, "c": 9.722}, "sites": [["Er", "2a", 0, 0, 0], ["Ru", "4d", 0, 0.5, 0.25], ["Ge", "4e", 0, 0, 0.3698]], "relaxed_in": "r²SCAN", "before_relaxation": {"source": "a calculated one from the Materials Project", "space_group": "I4/mmm", "cell": {"a": 4.228, "c": 9.749}, "sites": [["Er", "2a", 0, 0, 0], ["Ru", "4d", 0, 0.5, 0.25], ["Ge", "4e", 0, 0, 0.37]]}}, "notes_on_the_results": {"notes": ["The formation energy is relative to hcp Er (with weak ferromagnetic 5d moments in r²SCAN; another order or stacking of that metal may lie slightly lower), hcp Ru and diamond Ge.", "The relaxed crystal is itself among the listed phases, one from the Materials Project, and the Materials Project or the COD lists a sample in its space group.", "Formation energies here have false steps from one lanthanide to the next. The energy above the hull mostly cancels these steps. These calculations overstate the lanthanides' contraction. In our r²SCAN tests against measured cells, insulators' volumes were typically 2% too large with Pr or Nd and 1 to 2% too small with Dy to Tm, against 0.5% too large with Y, La or Lu.", "No lower state came from starting with parallel or opposed spins."]}, "run_times": {"relaxation_and_ground_state": ["The learned potential PET-OMat, first guess at the structure, which DFT may not use (5 atoms): 7 s on 4 vCPUs (Intel Xeon).", "Our DFT code, r²SCAN single point, 13 runs: from 4 s (5 atoms, 392 k-points, light settings) to 24 s (10 atoms, 216 k-points, spin-polarised, light settings) on 4 vCPUs (AMD EPYC), summing to 2.2 min.", "Our DFT code, r²SCAN relaxation (5 atoms, 512 k-points, 5 steps): 11 s on 4 vCPUs (AMD EPYC).", "Our DFT code, r²SCAN relaxation (5 atoms, 1,125 k-points, 3 steps): 5 s on 16 vCPUs (AMD EPYC).", "Our DFT code, r²SCAN single point with band energies (5 atoms, 512 k-points, bands at 284 k-points): 13 s on 4 vCPUs (AMD EPYC).", "Together these used 12 vCPU-minutes."]}}